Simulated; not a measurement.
{"material": "amorphous Ge₆₁Ti₃₉ oxide", "nominal_atomic_percent": {"Ge": 20.33, "O": 66.67, "Ti": 13.0}, "how_its_cells_were_made": "The learned potential PET-MAD-S 1.6 cooled 6 melts of about 100 atoms (starting temperature 3200 to 3700 K) at 69 to 82 K/ps, with its pressure corrected to DFT's, to 45% of their starting temperature, and then to 300 K in a few ps. VASP, in r²SCAN+rVV10 without spin, then relaxed each glass's atoms and volume at 0 K. Springs kept the hot anions from pairing. So fast a quench leaves more disorder than a real glass has, and the composition may really crystallise or unmix.", "cell": "Number 1 of 6. One cell's values scatter about the glass's.", "atoms_in_the_cell": {"Ge": 20, "O": 66, "Ti": 13}, "structure": {"method": "A learned potential's quench, last relaxed in r²SCAN+rVV10 by our DFT code.", "cubic_cell_side_angstrom": 11.038, "positions_angstrom": {"Ge": [[9.64, 10.15, 9.8], [5.6, 0.95, 10.61], [8.61, 6.95, 9.82], [1.51, 5.56, 4.12], [2.74, 3.02, 7.05], [4.33, 8.43, 8.71], [3.69, 0.12, 7.34], [3.31, 7.77, 0.53], [8.25, 7.35, 6.89], [1.46, 9.49, 6.2], [1.59, 4.66, 9.38], [7.34, 3.45, 3.58], [10.95, 10.5, 1.31], [2.9, 4.72, 1.4], [1.46, 2.11, 2.45], [5.98, 9.67, 3.61], [3.19, 6.98, 6.2], [9.65, 3.79, 9.83], [10.69, 7.57, 2.69], [5.99, 3.6, 0.89]], "O": [[7.59, 7.46, 0.1], [2.28, 11.04, 6.28], [7.5, 6.36, 5.59], [1.2, 6.76, 2.89], [0.75, 6.08, 8.79], [3.62, 6.39, 1.56], [1.51, 3.49, 1.39], [1.45, 0.44, 1.73], [5.86, 2.67, 10.46], [5.69, 8.26, 4.57], [6.9, 5.02, 0.64], [1.83, 5.95, 5.79], [5.69, 0.21, 9.05], [3.09, 1.8, 3.05], [9.91, 8.16, 9.54], [9.82, 7.2, 4.15], [3.45, 1.73, 7.98], [9.92, 0.83, 1.8], [5.36, 1.84, 4.15], [3.48, 7.1, 7.93], [2.78, 4.63, 3.33], [6.51, 9.22, 2.01], [9.43, 5.49, 10.19], [7.11, 10.69, 4.43], [7.62, 6.77, 8.4], [8.69, 3.17, 8.53], [4.62, 8.1, 10.4], [7.81, 0.48, 6.96], [0.21, 10.17, 10.64], [4.41, 3.72, 1.66], [7.02, 2.63, 1.99], [7.83, 9.72, 9.48], [9.9, 1.41, 6.17], [5.85, 4.38, 3.93], [8.22, 9.09, 6.74], [4.21, 0.59, 0.54], [1.09, 2.9, 6.51], [8.48, 4.79, 3.28], [4.48, 10.54, 3.36], [10.92, 9.81, 5.51], [1.85, 7.78, 10.61], [0.33, 3.47, 9.58], [9.69, 6.81, 1.5], [3.13, 9.21, 1.49], [0.02, 4.7, 4.43], [6.98, 0.32, 0.48], [9.1, 3.16, 0.32], [2.79, 4.33, 8.16], [9.07, 9.68, 0.74], [2.7, 8.5, 5.45], [9.3, 3.91, 5.94], [3.4, 9.92, 8.54], [3.61, 3.33, 5.57], [10.19, 10.47, 8.12], [4.49, 6.15, 5.42], [5.81, 8.69, 7.83], [6.56, 2.6, 6.64], [1.13, 8.65, 7.7], [7.94, 2.19, 4.59], [9.23, 0.84, 10.17], [9.78, 6.54, 6.64], [2.65, 5.03, 10.7], [5.24, 11.02, 6.5], [6.78, 6.75, 2.77], [0.13, 9.23, 2.49], [0.34, 2.12, 3.77]], "Ti": [[3.4, 10.92, 1.99], [9.48, 5.64, 5.06], [6.39, 1.1, 5.41], [6.01, 6.49, 4.47], [8.3, 2.53, 6.87], [10.81, 2.81, 5.34], [0.74, 7.79, 9.21], [7.39, 9.35, 0.46], [8.64, 1.45, 0.68], [7.98, 6.04, 1.74], [6.79, 10.23, 7.96], [4.2, 3.19, 3.91], [9.57, 10.59, 6.51]]}}, "density": {"method": "The volume that VASP's r²SCAN+rVV10 gave after the learned potential's quench.", "known_error": "It was 4% from the measured density (root mean square) in 45 oxide glasses and dense films.", "g_per_cm3": 3.87}, "thermal_conductivity": {"method": "Calculated by the harmonic theory of Allen and Feldman, in r²SCAN+rVV10 without spin, by our plane-wave PAW DFT code. That relaxed the cell's atoms again at its volume, to 0.003 eV/Å, and found its force constants by perturbation theory, at 500 eV and Γ. They were interpolated to 4×4×4 wavevectors, with the long-ranged forces of the Born charges. A mode's diffusivity sums its couplings to the others by the heat flux, and we gave that sum's delta function a Gaussian's standard deviation of 1.2 meV, which is four spacings of the lower half of the modes. The modes have Bose–Einstein statistics, and the structure is frozen at every temperature. Anharmonicity, the long free paths of sound waves, any electrons' heat and a film's interfaces are left out.", "known_error": "It usually reads low, and it failed its check on films. For about 55 bulk oxide glasses at room temperature, it gave a median 0.8 of the measured value, and 0.65 to 1.1 for eight in ten. About a quarter of those were measured as diffusivities, which we multiplied by our own heat capacities. For 19 oxide and nitride films the median was 0.8 too, but that range was 0.5 to 1.6, and it predicted the changes between one laboratory's films no better than assuming none. In–Zn and In–Ga–Zn oxides read 0.45 to 0.75, and no oxide of Hf or Zr could be checked. Other temperatures are nearly unchecked, and the cold values can be much lower still, as Si₃N₄'s was at 100 K.", "at_300_k_w_per_m_k": 0.732, "along_x_y_and_z_at_300_k_w_per_m_k": [0.674, 0.848, 0.675], "by_temperature_w_per_m_k": {"100 K": 0.394, "150 K": 0.53, "200 K": 0.621, "250 K": 0.685, "300 K": 0.732, "400 K": 0.796, "500 K": 0.833, "600 K": 0.857}}, "dielectric_response": {"method": "Perturbation theory in r²SCAN+rVV10 by our DFT code, on a shifted 2×2×2 mesh, with the ions' part from the harmonic modes at Γ. One soft mode can dominate that part in a cell.", "known_error": "These weren't themselves checked against measurements. In 356 oxide cells both constants were a median 2% above those of a method in VASP, whose static constant erred by about 25% against measured oxides. That one was 1.6 to 1.8 times too high for five of nine films with much La or Zr, and only 0.4 to 0.6 of the four highest measured constants, those of Nb₂O₅, SrTa₂O₆, LaLuO₃ and a bismuth borate.", "electronic_dielectric_constant": 3.54, "static_dielectric_constant": 11.9, "mean_born_charges_e": {"Ge": 3.72, "O": -2.02, "Ti": 4.52}}, "run_times": ["r²SCAN+rVV10 relaxation, perturbation theory with a field and Allen–Feldman sums in our DFT code (99 atoms): 606 s on 16 vCPUs (AMD EPYC)."]}